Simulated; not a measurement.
{"formula": "FrCr3S5", "space_group": "C2/m", "property": "band gap", "method": {"name": "HSE06, without phonons or spin–orbit coupling, but for the values that name the coupling", "program": "dft", "known_error": "In our tests on 44 magnetic insulators of 3d metals, HSE06 missed the measured gap, mostly an edge of absorption, by 0.7 eV on average, and was usually too wide."}, "notes": ["The least direct gap is taken within one spin.", "HSE06's band edges were sought on its k-mesh, at points where the ground state's bands lie at or near their edges, and where its own levels pointed to a narrower gap. So a place that symmetry doesn't fix is usually taken from those bands, and is only rough.", "HSE06 can open a false gap in a magnetic chalcogenide, pnictide or intermetallic compound of V, Cr, Fe, Co or Ni that is really a metal, or make a real gap far too wide: in one of our tests three times the measured one.", "That is with the moments along c, and is only an estimate, since a magnet's band edges may be other states in the two methods.", "Coordinates of k are in the reciprocal axes of the conventional cell.", "The remaining notes are on the crystal's structure and ground state.", "Nearly all the compounds of Fr from which the hull is built are copies of like elements' compounds, so a missing competing phase is likelier than usual.", "r²SCAN can choose the wrong magnetic order, or give one to a crystal that really has none."], "values": {"band_gap_eV": 2.0, "gap_type": "between opposite spins", "valence_top_at": "zone-boundary point k = (1, 0, 0)", "conduction_bottom_at": "near k = (0.91, 0.17, −0.44)", "least_direct_gap_eV": 2.1, "least_direct_gap_at": "Γ", "band_gap_with_spin_orbit_eV": 1.99}, "structure": {"cell": {"a": 20.104, "b": 3.578, "c": 12.267, "beta": 122.93}, "sites": [["Fr", "4i", 0.2463, 0, 0.3423], ["Cr", "2a", 0, 0, 0], ["Cr", "2c", 0, 0, 0.5], ["Cr", "4i", 0.336, 0, 0.109], ["Cr", "4i", 0.4919, 0, 0.7385], ["S", "4i", 0.0795, 0, 0.9009], ["S", "4i", 0.0813, 0, 0.4071], ["S", "4i", 0.2396, 0, 0.884], ["S", "4i", 0.426, 0, 0.8502], ["S", "4i", 0.4257, 0, 0.349]], "relaxed_in": "r²SCAN", "starting_structure": "a guess, made by putting other elements into another crystal's structure, with its cell estimated from like compounds, by learned potentials and a fit to DFT's volumes"}, "ground_state": {"method": "r²SCAN", "program": "dft", "energy_above_hull_meV_per_atom": 0, "band_gap_eV": 1.2, "band_gap_with_spin_orbit_eV": 1.19, "magnetic_order": "ferrimagnetic"}, "notes_on_the_results": {"notes": ["The valence top is in the majority spin, and the conduction bottom in the other.", "The gap with spin–orbit coupling is HSE06's, less the 0.01 eV that the coupling takes from the gap in r²SCAN on this structure."]}, "run_times": {"this_property": ["HSE06 single point with band energies (18 atoms, 12 k-points, bands at 8 k-points, spin-polarised): 66 s on 32 vCPUs (Intel Xeon)."]}}